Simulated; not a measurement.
{"series": "Loss of a proton from Zr(IV) with 1 × glycinate, at a net charge of q", "what_changes": "the net charge q, by protons", "about": "These values are gathered from the members' own records, and the series may have further members that aren't given here. A pair of members is compared in the methods that have both. The methods disagree on it if two put it in opposite orders, each by more than any stated margin, and it's otherwise too close to tell if one is within that margin. Signs are counted likewise. A percentage is null where the mean size is within the margin. Agreement between methods doesn't show that they're right.", "quantities": [{"quantity": "pKa, with 12 outer waters", "methods_and_checks": ["Single points in def2-TZVPD and SMD water, with any CCSD(T) in a local approximation (DLPNO) and near its basis limit, on B3LYP-D4's structures and vibrations of the lowest forms that a learned potential proposed, at 25 °C. Any CCSD(T) has ωB97M-V's outer waters. All methods share their arrangements, which scatter by about 6 kJ/mol a solute, so small differences between members may be chance. Against 183 pKa values of complexes and oxoacids that were measured, or follow from measured constants, ωB97M-V's values with 12 outer waters were 1.6 powers of ten off on average (26% of their mean size), with a mean error of −0.3. The other methods' average misses were: PBE0-D3(BJ) 2.2, r²SCAN-D4 2.6, CCSD(T) 2.1 (on 81). Between like-charged cases that differ only in the ion or the ligand, the 1548 changes were off by 55% of their measured mean size, and 90% of the 1221 of a power of ten or more had the right sign. Within one oxidation state, the 563 changes were off by 80% of their measured mean size, and 85% of the 362 of a power of ten or more had the right sign. The check of ωB97M-V, whose marks were 2 powers of ten, 50% and 85%, was missed. "], "members": [{"member": "q = +2", "note": "[Zr(C₂H₅NO₂)(OH)₂(H₂O)₄]²⁺ ⇌ [Zr(C₂H₄NO₂)(OH)₂(H₂O)₃]⁺ + H₂O + H⁺.", "ωB97M-V": -0.3, "PBE0-D3(BJ)": -4.8, "r²SCAN-D4": -2.0, "CCSD(T)": -0.9}, {"member": "q = 0", "note": "[Zr(C₂H₄NO₂)(OH)₃(H₂O)] ⇌ [Zr(C₂H₄NO₂)(OH)₄]⁻ + H⁺.", "ωB97M-V": 7.6, "PBE0-D3(BJ)": 7.0, "r²SCAN-D4": 6.1, "CCSD(T)": 8.2}], "agreement": {"margin": 0.5, "all methods": {"on_each_member's_sign": {"agree": 1, "disagree": 0, "too_close_to_tell": 1}, "on_each_pair's_order": {"agree": 1, "disagree": 0}}, "PBE0-D3(BJ) against ωB97M-V": {"on_each_member's_sign": {"agree": 1, "disagree": 0, "too_close_to_tell": 1}, "on_each_pair's_order": {"agree": 1, "disagree": 0}, "mean_difference": -2.55, "mean_absolute_difference_as_percent_of_the_mean_size": 64.6, "mean_absolute_difference_in_changes_between_members_as_percent_of_their_mean_size": 49.4}, "r²SCAN-D4 against ωB97M-V": {"on_each_member's_sign": {"agree": 1, "disagree": 0, "too_close_to_tell": 1}, "on_each_pair's_order": {"agree": 1, "disagree": 0}, "mean_difference": -1.6, "mean_absolute_difference_as_percent_of_the_mean_size": 40.5, "mean_absolute_difference_in_changes_between_members_as_percent_of_their_mean_size": 2.5}, "CCSD(T) against ωB97M-V": {"on_each_member's_sign": {"agree": 1, "disagree": 0, "too_close_to_tell": 1}, "on_each_pair's_order": {"agree": 1, "disagree": 0}, "mean_difference": 0.0, "mean_absolute_difference_as_percent_of_the_mean_size": 15.2, "mean_absolute_difference_in_changes_between_members_as_percent_of_their_mean_size": 15.2}}}, {"quantity": "pKa, with no outer waters", "methods_and_checks": ["Single points in def2-TZVPD and SMD water, with any CCSD(T) in a local approximation (DLPNO) and near its basis limit, on B3LYP-D4's structures and vibrations of the lowest forms that a learned potential proposed, at 25 °C. Each species' form was chosen by ωB97M-V, allowing for outer waters, and so needn't be its lowest without them, or in another method. Against 184 pKa values of complexes and oxoacids that were measured, or follow from measured constants, ωB97M-V's values with no outer waters were 3.7 powers of ten off on average (61% of their mean size), with a mean error of −1.6. The other methods' average misses were: PBE0-D3(BJ) 3.7, r²SCAN-D4 3.6, LC-ωPBE-D3(BJ) 3.8, CCSD(T) 4.3 (on 98). Between like-charged cases that differ only in the ion or the ligand, the 1583 changes were off by 91% of their measured mean size, and 87% of the 1256 of a power of ten or more had the right sign. Within one oxidation state, the 564 changes were off by 118% of their measured mean size, and 85% of the 363 of a power of ten or more had the right sign. The check of ωB97M-V, whose marks were 2 powers of ten, 50% and 85%, was missed. "], "members": [{"member": "q = +2", "note": "[Zr(C₂H₅NO₂)(OH)₂(H₂O)₄]²⁺ ⇌ [Zr(C₂H₄NO₂)(OH)₂(H₂O)₃]⁺ + H₂O + H⁺.", "ωB97M-V": -2.0, "PBE0-D3(BJ)": -1.1, "r²SCAN-D4": 0.4, "LC-ωPBE-D3(BJ)": -0.7, "CCSD(T)": -1.0}, {"member": "q = 0", "note": "[Zr(C₂H₄NO₂)(OH)₃(H₂O)] ⇌ [Zr(C₂H₄NO₂)(OH)₄]⁻ + H⁺.", "ωB97M-V": 6.9, "PBE0-D3(BJ)": 9.8, "r²SCAN-D4": 8.4, "LC-ωPBE-D3(BJ)": 9.7, "CCSD(T)": 9.1}], "agreement": {"margin": 0.5, "all methods": {"on_each_member's_sign": {"agree": 1, "disagree": 0, "too_close_to_tell": 1}, "on_each_pair's_order": {"agree": 1, "disagree": 0}}, "PBE0-D3(BJ) against ωB97M-V": {"on_each_member's_sign": {"agree": 2, "disagree": 0}, "on_each_pair's_order": {"agree": 1, "disagree": 0}, "mean_difference": 1.9, "mean_absolute_difference_as_percent_of_the_mean_size": 42.7, "mean_absolute_difference_in_changes_between_members_as_percent_of_their_mean_size": 22.5}, "r²SCAN-D4 against ωB97M-V": {"on_each_member's_sign": {"agree": 1, "disagree": 0, "too_close_to_tell": 1}, "on_each_pair's_order": {"agree": 1, "disagree": 0}, "mean_difference": 1.95, "mean_absolute_difference_as_percent_of_the_mean_size": 43.8, "mean_absolute_difference_in_changes_between_members_as_percent_of_their_mean_size": 10.1}, "LC-ωPBE-D3(BJ) against ωB97M-V": {"on_each_member's_sign": {"agree": 2, "disagree": 0}, "on_each_pair's_order": {"agree": 1, "disagree": 0}, "mean_difference": 2.05, "mean_absolute_difference_as_percent_of_the_mean_size": 46.1, "mean_absolute_difference_in_changes_between_members_as_percent_of_their_mean_size": 16.9}, "CCSD(T) against ωB97M-V": {"on_each_member's_sign": {"agree": 2, "disagree": 0}, "on_each_pair's_order": {"agree": 1, "disagree": 0}, "mean_difference": 1.6, "mean_absolute_difference_as_percent_of_the_mean_size": 36.0, "mean_absolute_difference_in_changes_between_members_as_percent_of_their_mean_size": 13.5}}}]}